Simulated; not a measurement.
{"formula": "CoO", "space_group": "Fm-3m", "property": "the elastic constants, and the bulk, shear and Young's moduli, in HSE06", "method": {"name": "small strains in HSE06, starting from the crystal as relaxed in HSE06", "program": "dft", "run_in": "HSE06", "as_run": ["The DFT code strained the relaxed crystal in HSE06. Its stresses aren't corrected for its coarse k-mesh, since we make no such correction for a magnetic insulator."], "in_general": "The crystal is relaxed in HSE06, with D3 dispersion if its ground state is in HSE06+D3 or has layers, chains or molecules, and strained slightly along each independent direction, in its magnetic order. Each cell's atoms are relaxed on a coarse k-mesh, and r²SCAN's change of stress on a fine one corrects for that, except in magnetic, correlated or nearly gapless insulators. The moduli are Hill's means at 0 K. The DFT code relaxes the crystal and each strained cell's atoms, and gives the stresses. Our own scripts combine them and fit the constants."}, "notes": ["The DFT code strained the relaxed crystal in HSE06. Its stresses aren't corrected for its coarse k-mesh, since we make no such correction for a magnetic insulator."], "structure": {"cell": {"a": 4.25}, "sites": [["Co", "4a", 0, 0, 0], ["O", "4b", 0.5, 0.5, 0.5]], "relaxed_in": "HSE06", "starting_structure": "a measured one from the Crystallography Open Database"}, "values": {"bulk_modulus_in_HSE06_in_GPa": 193, "shear_modulus_in_HSE06_in_GPa": 81, "Young's_modulus_in_HSE06_in_GPa": 213}, "notes_on_the_results": {"notes": ["Elastic constants in GPa (atoms relaxed under strains of about 1%, averaged over magnetic domains): C₁₁ = 298, C₁₂ = 140, C₄₄ = 82.3.", "A polycrystal, by Hill's mean: bulk modulus 193 GPa, shear modulus 80.9 GPa, Young's modulus 213 GPa, Poisson's ratio 0.32."]}, "run_times": {"this_calculation": ["HSE06 relaxation in a fixed cell for the elastic constants, 5 runs (4 atoms, 196 k-points, spin-polarised, 1 step): 14 to 89 s each on 16 vCPUs (Intel Xeon), summing to 4.9 min."]}}